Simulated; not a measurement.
{"formula": "RbSrCrF6", "space_group": "Imma", "property": "Bader charges", "method": {"name": "r²SCAN+U (U = 1 eV on Cr), with Bader's analysis of the density", "program": "our DFT code", "known_error": "In our tests on over 100 crystals, our DFT code's and VASP's mean charges of an element differed by 0.01 e in the median, and by about 0.3 e at most, in perchlorates, where our DFT code's match a calculation with all the electrons."}, "notes": ["Sites are numbered by element in the order of the structure's list, and are given only where an element's atoms differ by 0.05 e or more.", "A Bader charge is not an oxidation state: in a salt it's usually smaller, and in an alloy it also counts how the atoms share the space.", "Our own script averages the atoms' charges, and gives any maximum of the density on a bond between two like atoms of a non-metal or metalloid to those atoms.", "The remaining notes are on the crystal's structure and ground state.", "In our tests on five chlorides and bromides, the gap in r²SCAN with a U was up to 1.5 eV too narrow. We have tested no fluoride, whose gap may be several eV too narrow.", "r²SCAN+U can choose the wrong magnetic order, or give one to a crystal that really has none."], "caution": "The crystal's structure or ground state is in some doubt; see the notes after the results.", "values": {"mean_charges_e": {"Rb": 0.93, "Sr": 1.73, "Cr": 2.05, "F": -0.78}, "charges_of_unlike_sites_e": {"F1": -0.76, "F2": -0.86, "F3": -0.77}, "mean_basin_volumes_Å3": {"Rb": 27.4, "Sr": 16.7, "Cr": 7.5, "F": 15.9}}, "structure": {"cell": {"a": 7.373, "b": 7.967, "c": 10.11}, "sites": [["Rb", "4e", 0, 0.25, 0.5949], ["Sr", "4a", 0, 0, 0], ["Cr", "4c", 0.25, 0.25, 0.25], ["F", "4e", 0, 0.25, 0.1876], ["F", "4e", 0, 0.25, 0.8756], ["F", "16j", 0.2136, 0.0821, 0.3798]], "relaxed_in": "r²SCAN+U (U = 1 eV on Cr)", "starting_structure": "a calculated one from the Alexandria database"}, "ground_state": {"method": "r²SCAN+U", "program": "our DFT code", "energy_above_hull_meV_per_atom": 26, "magnetic_order": "ferromagnetic", "kind_of_order_is_decided_in_this_method": false}, "notes_on_the_results": {"notes": ["The remaining notes are on the crystal's structure and ground state.", "The magnetic order is undecided, since the lowest states are too close to rank with confidence.", "The gap depends on the order: in r²SCAN+U and on the same k-points, another state, with opposed spins and no net moment, has a gap that is 0.06 eV wider."]}, "run_times": {"this_property": ["Our DFT code, r²SCAN+U single point with Bader charges (18 atoms, 144 k-points, spin-polarised): 49 s on 16 vCPUs (Intel Xeon)."]}}